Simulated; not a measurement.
{"formula": "Y2Si2O7", "space_group": "C2/m", "property": "point defect", "of": {"defect": "P on Si's site"}, "method": {"name": "DD-RSH-CAM supercell at one k-point, with the atoms held where r²SCAN left them after a search in PBEsol, and corrected for its size", "program": "VASP 6.6.1, with our DFT code for the band gap and the permittivities, and pydefect 0.10.1 for the correction", "known_error": "Seventeen donors' levels were 0.19 eV from measured ones on average, but the six deeper than 0.1 eV were 0.4 off and the worst 1.7."}, "notes": ["Charges from +1 to −1 were calculated, in a supercell of 66 atoms whose images lie 9.5 Å apart. There, at one mean-value k-point, away from Γ, VASP relaxed ten defect structures with PBEsol, and then, with r²SCAN, the best at each charge that the defect held. A relaxation stops, often at its first step in the second functional, once it is predicted to gain under 4 meV more in the first or 8 meV in the second, and that gain is counted. One that runs out of steps may have up to 50 meV left. The size correction (after Kumagai and Oba) uses a static permittivity of 8.1 to 9.4 by axis.", "VASP then ran DD-RSH-CAM on four of the defect's structures and on the perfect cell, with the atoms held. Those are the states that were stable in r²SCAN or might become so, and the hybrid hasn't tested any other charge. The valence-band top is the perfect cell's highest level, moved by r²SCAN's step from its k-point to the true top, and the gap of 8.6 eV is DD-RSH-CAM's by our DFT code. DD-RSH-CAM's share of exact exchange falls from 100% at short range to 33% at long range, which is the inverse of the crystal's electronic permittivity, and is half way between at 0.3 Å.", "Only the nearest neighbours are listed, so longer bonds may be left out.", "In our tests on nine oxides of Zn, Cd or main-group metals, DD-RSH-CAM's gap was always wider than the measured one, by 0.7 eV on average. So this gap may be too wide, and levels may lie nearer one edge or both than is given.", "The remaining notes are on the crystal's structure and ground state.", "The gap in r²SCAN is typically 20 to 30% too narrow, by our tests."], "caution": "Some of these results are doubtful; see the notes after them.", "structure": {"cell": {"a": 6.884, "b": 8.992, "c": 4.732, "beta": 101.8}, "sites": [["Y", "4g", 0, 0.3065, 0], ["Si", "4i", 0.2179, 0, 0.4128], ["O", "2c", 0, 0, 0.5], ["O", "4i", 0.3798, 0, 0.7144], ["O", "8j", 0.2357, 0.1489, 0.2224]], "relaxed_in": "r²SCAN", "starting_structure": "a measured one from the Crystallography Open Database"}, "values": {"host_band_gap_eV": 8.63, "stable_charges": [1, -1], "transition_levels": [{"charges": "+1/-1", "above_valence_band_eV": 7.11, "below_conduction_band_eV": 1.52}]}, "ground_state": {"method": "r²SCAN", "program": "our DFT code", "energy_above_hull_meV_per_atom": 0, "magnetic_order": "none"}, "notes_on_the_results": {"notes": ["As the Fermi level rises through the gap, the defect's charge goes from +1 to −1. (+1/−1) lies 7.11 eV above the valence-band top and 1.52 eV below the conduction-band bottom. It takes more than one electron at once (negative U), and there the charge 0 lies 1.05 eV higher.", "Counting from the valence-band top, the study from r²SCAN's energies, in HSE06's gap of 6.6 eV, has (+1/−1) at 5.25 eV. That puts (+1/−1) 1.34 eV below HSE06's conduction-band bottom.", "At a charge of +1, it has 4 O at 1.54 Å, where Si had 4 O at 1.63 Å. At a charge of −1, it has 3 O at 1.63 Å, where Si had 4 O at 1.63 Å, and lies 0.3 Å off the site, and one O atom has moved 1.3 Å off its site.", "At a charge of −1, DD-RSH-CAM leaves a force of 1.1 eV/Å, net of any in the perfect cell, on an atom, so that state might gain up to some tenths of an eV by relaxing."]}, "run_times": {"this_property": ["Our DFT code, r²SCAN DFPT permittivity and Born charges with their ground state (11 atoms, 75 k-points, 75-point k-mesh for the density and further k-points of its own for the field's response): 7 s on 16 vCPUs (AMD EPYC).", "Our DFT code, RPA@r²SCAN dielectric matrix at one q-point with its ground state (11 atoms, 3 k-points, 1,287 empty bands, 150 eV screening cutoff): 9 s on 16 vCPUs (AMD EPYC).", "Our DFT code, DD-RSH-CAM single point (11 atoms, 36 k-points): 20 s on 16 vCPUs (AMD EPYC).", "Our DFT code, DD-RSH-CAM's screened stand-in single point with band energies (11 atoms, 36 k-points, bands at 2 k-points): 28 s on 16 vCPUs (AMD EPYC).", "Our DFT code, r²SCAN single point (11 atoms, 75 k-points): 4 s on 4 vCPUs (AMD EPYC).", "Our DFT code, HSE06 single point with band energies (11 atoms, 36 k-points, bands at 2 k-points): 18 s on 16 vCPUs (AMD EPYC).", "Our DFT code, r²SCAN single point with band energies (11 atoms, 150 k-points, bands at 4 k-points): 4 s on 4 vCPUs (AMD EPYC).", "Our DFT code, r²SCAN DFPT Γ-point phonons, permittivity and Born charges with their ground state (11 atoms, 75 k-points, 75-point k-mesh for the density and further k-points of its own for the field's response): 20 s on 16 vCPUs (AMD EPYC).", "pydefect, finite-size charge corrections, 16 runs: 2 to 3 s each on 4 vCPUs (AMD EPYC), summing to 38 s.", "Its runs, timed or not, include those on the perfect crystal, and the semilocal search for the defect's structures."]}}